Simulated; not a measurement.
{"material": "amorphous Zr₈₈Y₁₂ oxide", "nominal_atomic_percent": {"O": 65.99, "Y": 4.08, "Zr": 29.93}, "how_its_cells_were_made": "The learned potential PET-MAD-S 1.6 cooled 6 melts of about 100 atoms (starting temperature 3600 to 4100 K) at 79 to 89 K/ps, with its pressure corrected to DFT's, to 45% of their starting temperature, and then to 300 K in a few ps. VASP, in r²SCAN+rVV10 without spin, then relaxed each glass's atoms and volume at 0 K. Springs kept the hot anions from pairing. So fast a quench leaves more disorder than a real glass has, and the composition may really crystallise or unmix.", "cell": "Number 4 of 6. One cell's values scatter about the glass's.", "atoms_in_the_cell": {"O": 66, "Y": 4, "Zr": 30}, "structure": {"method": "A learned potential's quench, last relaxed in r²SCAN+rVV10 by our DFT code.", "cubic_cell_side_angstrom": 10.835, "positions_angstrom": {"O": [[2.99, 2.72, 6.52], [6.75, 4.31, 5.28], [9.06, 3.11, 4.95], [6.19, 6.46, 7.47], [8.27, 1.12, 2.79], [0.99, 8.03, 4.86], [3.51, 6.84, 5.58], [1.22, 7.01, 2.32], [3.33, 7.61, 10.05], [8.96, 8.59, 3.31], [3.98, 2.67, 9.67], [1.93, 5.38, 4.14], [3.72, 6.94, 1.67], [9.83, 5.61, 4.16], [1.53, 8.99, 8.64], [6.93, 5.69, 2.26], [4.39, 4.72, 7.28], [1.0, 8.49, 0.23], [4.9, 1.16, 3.45], [0.56, 10.05, 6.5], [3.96, 8.15, 7.7], [5.84, 2.12, 6.1], [4.34, 4.7, 4.58], [10.77, 3.87, 9.38], [1.25, 1.75, 0.43], [0.65, 4.22, 6.3], [10.41, 10.61, 9.28], [2.93, 5.12, 9.99], [8.88, 6.27, 9.51], [6.59, 3.16, 2.88], [7.34, 0.13, 0.43], [1.09, 4.65, 0.93], [3.98, 10.13, 0.58], [6.04, 9.55, 6.03], [6.89, 0.08, 8.77], [5.63, 5.61, 10.08], [8.98, 9.35, 5.82], [2.1, 6.06, 7.56], [6.16, 2.37, 0.48], [2.95, 9.8, 5.93], [6.67, 8.24, 1.03], [4.1, 3.86, 1.49], [9.42, 3.91, 2.08], [8.19, 0.86, 6.01], [9.31, 8.72, 0.19], [8.87, 1.85, 8.26], [8.74, 8.97, 8.44], [4.18, 0.57, 7.72], [10.27, 0.6, 4.3], [0.43, 10.19, 2.31], [9.84, 6.37, 1.47], [5.2, 7.65, 3.88], [2.87, 9.23, 3.38], [0.7, 3.04, 3.36], [7.82, 4.14, 10.53], [1.88, 1.07, 8.92], [9.38, 1.92, 0.02], [8.79, 4.65, 7.36], [0.45, 6.35, 9.76], [10.64, 7.27, 7.33], [0.17, 1.6, 7.11], [5.8, 8.54, 9.49], [6.61, 3.23, 8.37], [6.63, 9.94, 3.24], [7.5, 6.64, 4.69], [1.84, 1.09, 4.91]], "Y": [[1.99, 10.43, 10.57], [9.62, 7.4, 5.37], [4.68, 9.97, 4.41], [10.35, 1.63, 2.02]], "Zr": [[0.4, 5.04, 2.86], [5.32, 9.75, 7.79], [7.57, 1.79, 9.92], [4.17, 6.32, 8.65], [8.35, 10.54, 4.33], [0.17, 2.42, 5.19], [5.61, 6.15, 5.54], [10.83, 1.8, 9.31], [7.82, 2.79, 6.6], [5.25, 2.96, 4.39], [7.57, 9.33, 10.13], [1.97, 6.57, 0.32], [7.02, 7.76, 2.94], [6.46, 1.07, 2.05], [10.53, 8.28, 9.31], [9.72, 4.91, 0.14], [2.18, 0.66, 6.96], [10.45, 8.36, 1.79], [4.7, 8.34, 0.47], [1.18, 10.09, 4.34], [10.79, 5.29, 7.93], [7.34, 5.29, 8.76], [1.98, 8.16, 6.87], [8.14, 4.6, 3.68], [4.61, 2.65, 7.82], [2.72, 3.36, 0.17], [2.65, 4.81, 5.99], [5.97, 4.39, 0.93], [2.93, 7.2, 3.59], [9.49, 10.65, 7.33]]}}, "density": {"method": "The volume that VASP's r²SCAN+rVV10 gave after the learned potential's quench.", "known_error": "It was 4% from the measured density (root mean square) in 45 oxide glasses and dense films.", "g_per_cm3": 5.41}, "thermal_conductivity": {"method": "Calculated by the harmonic theory of Allen and Feldman, in r²SCAN+rVV10 without spin, by our plane-wave PAW DFT code. That relaxed the cell's atoms again at its volume, to 0.003 eV/Å, and found its force constants by perturbation theory, at 500 eV and Γ. They were interpolated to 4×4×4 wavevectors, with the long-ranged forces of the Born charges. A mode's diffusivity sums its couplings to the others by the heat flux, and we gave that sum's delta function a Gaussian's standard deviation of 1.1 meV, which is four spacings of the lower half of the modes. The modes have Bose–Einstein statistics, and the structure is frozen at every temperature. Anharmonicity, the long free paths of sound waves, any electrons' heat and a film's interfaces are left out.", "known_error": "It usually reads low, and it failed its check on films. For about 55 bulk oxide glasses at room temperature, it gave a median 0.8 of the measured value, and 0.65 to 1.1 for eight in ten. About a quarter of those were measured as diffusivities, which we multiplied by our own heat capacities. For 19 oxide and nitride films the median was 0.8 too, but that range was 0.5 to 1.6, and it predicted the changes between one laboratory's films no better than assuming none. In–Zn and In–Ga–Zn oxides read 0.45 to 0.75, and no oxide of Hf or Zr could be checked. Other temperatures are nearly unchecked, and the cold values can be much lower still, as Si₃N₄'s was at 100 K.", "at_300_k_w_per_m_k": 1.02, "along_x_y_and_z_at_300_k_w_per_m_k": [1.03, 0.997, 1.03], "by_temperature_w_per_m_k": {"100 K": 0.486, "150 K": 0.696, "200 K": 0.844, "250 K": 0.947, "300 K": 1.02, "400 K": 1.1, "500 K": 1.15, "600 K": 1.18}}, "dielectric_response": {"method": "Perturbation theory in r²SCAN+rVV10 by our DFT code, on a shifted 2×2×2 mesh, with the ions' part from the harmonic modes at Γ. One soft mode can dominate that part in a cell.", "known_error": "These weren't themselves checked against measurements. In 356 oxide cells both constants were a median 2% above those of a method in VASP, whose static constant erred by about 25% against measured oxides. That one was 1.6 to 1.8 times too high for five of nine films with much La or Zr, and only 0.4 to 0.6 of the four highest measured constants, those of Nb₂O₅, SrTa₂O₆, LaLuO₃ and a bismuth borate.", "electronic_dielectric_constant": 4.56, "static_dielectric_constant": 21.7, "mean_born_charges_e": {"O": -2.53, "Y": 4.02, "Zr": 5.04}}, "run_times": ["r²SCAN+rVV10 relaxation, perturbation theory with a field and Allen–Feldman sums in our DFT code (100 atoms): 568 s on 16 vCPUs (AMD EPYC)."]}